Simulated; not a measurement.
{"formula": "Sr2Pd3O8", "space_group": "R-3m", "property": "refractive index and optical absorption", "method": {"name": "r²SCAN by independent particles, moved to HSE06's gap, without excitons, local fields, phonons or spin–orbit coupling", "program": "dft", "known_error": "In our tests on 54 crystals with direct gaps over 1.2 eV, it missed the refractive index measured below the gap by 3% on average, while Abbe numbers were about a quarter too high, and absorption near the edge was often only half the measured."}, "notes": ["The onsets share the error of HSE06's gap. We have no test on such crystals, and in our tests on nine compounds of Pd, Pt or Ir without moments, none an oxide, fluoride or chloride, HSE06 missed the measured gap by 0.3 eV on average, either way.", "Coordinates of k are in the reciprocal axes of the conventional cell."], "caution": "Some of these results are doubtful; see the notes after them.", "values": {"refractive_index_at_long_wavelengths": 2.36, "electronic_permittivity": 5.57, "refractive_index_at_589_nm": 2.51, "refractive_index_at_589_nm_by_polarisation": {"across c": 2.61, "along c": 2.29}, "birefringence_at_long_wavelengths": 0.272, "birefringence_at_589_nm": 0.314, "abbe_number": null, "onset_of_direct_absorption_at_1_per_μm_eV": 2.72, "onset_above_band_gap_eV": 0.39, "onset_of_direct_absorption_at_10_per_μm_eV": 3.43, "direct_absorption_at_589_nm_per_μm": 0, "efficiency_of_an_ideal_solar_cell_0.5_μm_thick_by_direct_absorption_percent": 8.6}, "structure": {"cell": {"a": 6.221, "c": 16.266}, "sites": [["Sr", "6c", 0, 0, 0.3543], ["Pd", "9d", 0.5, 0, 0.5], ["O", "6c", 0, 0, 0.1065], ["O", "18h", 0.1481, 0.8519, 0.2323]], "relaxed_in": "r²SCAN", "starting_structure": "a calculated one, made by putting other elements into a structure from the Materials Project or the Crystallography Open Database and relaxing it with the learned potential PET-OMat"}, "ground_state": {"method": "r²SCAN", "program": "dft", "energy_above_hull_meV_per_atom": 20, "magnetic_order": "none"}, "notes_on_the_results": {"notes": ["Every transition is moved up by 1.51 eV, which makes the least direct gap 2.46 eV, as in HSE06. The band gap in HSE06 is 2.34 eV, and without phonons nothing is absorbed between the two.", "The transition across r²SCAN's least direct gap, at a point near k = (0, 0.3, 0.04), is forbidden or nearly so: its Kane energy 2|p|²/m is under 0.01 eV. The first transition at that point whose mean Kane energy is 1 eV or more lies 2.99 eV higher.", "Some polarisation reaches 1 per μm at 2.53 eV, and at 2.80 eV all of them do, a spread of 0.26 eV. By axis, it is first reached at 2.80 eV across c and 2.53 eV along c.", "Up to 9 eV, the mean ε₂, smoothed, has peaks of 11 at 5.7 eV, 6.3 at 6.5 eV, 5.0 at 7.1 eV and 2.9 at 7.8 eV.", "The mean index rises by 0.1386 from 656 to 486 nm, for an Abbe number of 10.9, which doesn't count, since the crystal absorbs at or near those wavelengths.", "Sunlight (AM1.5G) offers 8.4 mA/cm² above the band gap of 2.34 eV, of which a film 500 nm thick on a mirror, with no reflection at its front, absorbs 4.6 by direct transitions. With only the radiative loss of a perfect absorber with that gap, a film's efficiency would be 8.6%. That is as uncertain as the absorption near the edge.", "The shift exceeds the gap that it corrects, so the strength of the absorption near the edge is uncertain.", "The remaining notes are on the crystal's structure and ground state.", "The crystal lies 20 meV per atom above another structure of this formula, one from Alexandria in space group C2/m.", "In our tests on compounds of Rh, Ir, Pd, Pt or Au with oxygen or a halogen, so narrow a gap in r²SCAN was typically 45 to 65% narrower than HSE06's, which may itself be too wide."]}, "run_times": {"this_property": ["HSE06 single point with band energies (13 atoms, 108 k-points, bands at 5 k-points): 34 s on 16 vCPUs (AMD EPYC).", "r²SCAN single point with independent-particle optics, 2 runs (13 atoms, 6×6×6 k-mesh): 17 s (1 k-point for the optics, 43 empty bands) and 9.0 min (65 empty bands) on 4 vCPUs (AMD EPYC).", "Together these used 46 vCPU-minutes."]}}